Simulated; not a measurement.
{"formula": "Sb16Se3", "space_group": "R-3m", "property": "band gap", "method": {"name": "HSE06, without phonons or spin–orbit coupling, but for the values that name the coupling", "program": "dft", "known_error": "In our tests HSE06 closed several narrow gaps, of up to 0.3 eV, and an optical one of 0.75 eV. A zero can also be false where the real crystal has a lower symmetry."}, "notes": ["The calculation keeps the crystal's symmetry, so it could miss a gap that needs orbitals or charges to order, or atoms to pair."], "caution": "The crystal's structure or ground state is in some doubt; see the notes after the results.", "structure": {"cell": {"a": 4.266, "c": 107.559}, "sites": [["Sb", "6c", 0, 0, 0.0515], ["Sb", "6c", 0, 0, 0.1021], ["Sb", "6c", 0, 0, 0.1595], ["Sb", "6c", 0, 0, 0.2096], ["Sb", "6c", 0, 0, 0.2675], ["Sb", "6c", 0, 0, 0.3173], ["Sb", "6c", 0, 0, 0.4211], ["Sb", "6c", 0, 0, 0.4713], ["Se", "3a", 0, 0, 0], ["Se", "6c", 0, 0, 0.3628]], "relaxed_in": "r²SCAN+rVV10", "starting_structure": "a guess, made by putting other elements into another crystal's structure, and relaxing or resizing it with learned potentials"}, "values": {"band_gap_eV": 0.0, "band_gap_with_spin_orbit_eV": 0.0}, "ground_state": {"method": "r²SCAN+rVV10", "program": "dft", "energy_above_hull_meV_per_atom": 13, "band_gap_eV": 0.0, "band_gap_with_spin_orbit_eV": 0.0, "magnetic_order": "none"}, "notes_on_the_results": {"notes": ["The valence and conduction bands overlap, by at least 0.17 eV.", "When HSE06 is made self-consistent with spin–orbit coupling, any gap is still under 0.05 eV.", "The remaining notes are on the crystal's structure and ground state.", "The ground state's bands, in r²SCAN+rVV10, touch or overlap only slightly, and that functional can close a real gap."]}, "run_times": {"this_property": ["HSE06 single point with band energies (19 atoms, 49 k-points, bands at 10 k-points): 2.0 min on 32 vCPUs (AMD EPYC).", "HSE06+SOC single point with band energies (19 atoms, 49 k-points, bands at 2 k-points): 8.4 h on 8 vCPUs (AMD EPYC).", "Together these used 68 vCPU-hours."]}}